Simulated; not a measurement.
{"fragment": "RuO(EtCp)", "formula": "RuC7H9O", "abbreviations": {"EtCp": "ethylcyclopentadienyl, C7H9"}, "face": "Ru(10-15)", "about": "Part of a network of reactions for the thermal atomic layer deposition of Ru on itself. The slab was cut from the crystal at rev-vdW-DF2's lattice (a = 2.711, c = 4.276 Å), and is 7.2 Å thick, with its lowest 50% of atoms held. It has narrow (0001) terraces, between steps of both close-packed sorts. In rev-vdW-DF2's tests of this slab with Cl, CO and an adatom, a finer k-mesh than the energies' moved an energy of adsorption by up to 0.01 eV (0.6%), a wider cell (where the site was the same) by 0.01 eV (0.6%), and more held layers by 0.13 eV (7.0%), where the percentages are of those energies' mean size.", "method": "Plane-wave PAW DFT. rev-vdW-DF2 made the structures and vibrations, from starts that learned potentials proposed, and r²SCAN+rVV10, optB88-vdW and RPBE are single points on those structures. optB88-vdW is close kin to rev-vdW-DF2, so their agreement shows little, and RPBE has no dispersion, so it binds large fragments too weakly. A star marks what is adsorbed. Each fragment is alone in its cell on a clean face, where a film that grows is crowded and rough. Energies are electronic, with no zero-point energy unless they say so. The slab is Ru80, with its lowest 40 atoms held, in a cell of 1.35 nm² by 27.5 Å, with a dipole correction. Its k-mesh is 2×2 shifted for structures and 3×3 for energies, which are extrapolated from a Gaussian smearing of 0.2 eV. Each energy had a search for lower electronic states. rev-vdW-DF2's also tested for a magnet, and the other methods have spin only where it found one. Free molecules and solids were relaxed in rev-vdW-DF2 too, in cells and meshes of their own, and each method has one cutoff for them and the slab. Atoms count as bonded within 1.22 times the sum of their covalent radii plus 0.1 Å, and hollows of different stacking aren't told apart. Wavenumbers are with the slab held still, so by the reduced mass the stretch of a bond to one of its atoms is too low, by up to about half where that atom is much the lighter.", "search": "The learned potential PET-MAD relaxed 112 starts, which were made by docking it at random sites. It then tried 96 changes to the lowest. Another learned potential relaxed 144 more starts. DFT relaxed 5 of the proposed structures.", "known_errors": ["Against 9 binding energies of H, O and small molecules on Ru, Rh and Ir, derived from measurements, the mean absolute error was 0.33 eV (29% of the mean size) in rev-vdW-DF2, 0.49 (43%) in r²SCAN+rVV10, 0.33 (29%) in optB88-vdW and 0.29 (25%) in RPBE. In rev-vdW-DF2, all of them were too strong. RPBE's error is mostly that of NH₃ and two alkanes, which it binds too weakly or not at all. In rev-vdW-DF2, 7 differences between them of over 0.2 eV (0.61 on average) were 25% off, and 100% had the right sign. So rev-vdW-DF2 missed our pass mark (0.2 eV and 25%, with differences under 50% off and 85% right in sign). Trends between faces are barely tested. No measured case had a halogen, a precursor or a large ligand, or was on Mo or a compound.", "In all 26 whole reactions that were checked against tabulated enthalpies (of metal halides, carbonyls and RuO₄), all four methods put the way from the gaseous precursor to the film too far uphill, by a mean 1.6 to 1.9 eV a molecule (47% to 57% of the mean size). Their spread doesn't show this error, and how it's shared among the steps is unknown.", "A random 75 early fragments were searched again, about three times as hard and from another seed. In rev-vdW-DF2 that found a state over 0.1 eV lower (3% of a mean formation energy) in 6 of them, by at most 0.8 eV. The larger ones among them had had about 50 to 65 starts on PET-MAD, where later ones have 112."], "first_starts_that_became_something_else_on_PET-MAD": {"Ru(EtCp)* + O*": 2, "RuO(CH3CH2C(CH)CHCHCH)*": 1, "RuO* + (EtCp)*": 1}, "formation_energy_eV": {"reaction": "Ru(solid) + 7 CH4(g) + H2O(g) → RuO(EtCp)* + 10.5 H2(g)", "rev-vdW-DF2": 4.37, "r²SCAN+rVV10": 4.89, "optB88-vdW": 4.5, "RPBE": 7.4, "range": "3.03 eV, 57% of their mean size (0.52 eV without RPBE)", "signs": "agree"}, "in_rev-vdW-DF2": {"bonded": "Ru to 5 Ru; H to 1 Ru; C to 1 Ru (×4); C to 2 Ru; O to 2 Ru", "bonds_to_the_slab_Å": {"Ru1–Ru(s)": [2.5, 2.52, 2.54, 2.54, 2.66], "H8–Ru(s)": [1.9], "C9–Ru(s)": [2.45], "C10–Ru(s)": [2.16], "C12–Ru(s)": [2.43, 2.53], "C14–Ru(s)": [2.16], "C16–Ru(s)": [2.24], "O18–Ru(s)": [2.05, 2.07]}, "own_bonds_Å": {"C2–C6": 1.52, "C6–H8": 1.17, "C6–C9": 1.5, "C9–C10": 1.43, "C10–C12": 1.45, "C12–C14": 1.47, "Ru1–C16": 2.38, "C9–C16": 1.49, "C14–C16": 1.51, "C16–H17": 1.15, "Ru1–O18": 2.01}, "bader_charge_e": -1.01, "bader_charges_e": {"Ru1": 0.34, "C2": 0.03, "C6": -0.01, "C9": -0.09, "C10": -0.13, "C12": -0.16, "C14": -0.12, "C16": -0.21, "O18": -0.87}, "work_function_eV": {"clean": 4.87, "with_it": 4.22}, "d_band_centre_of_the_bonded_atoms_when_clean_eV": -1.43, "largest_move_of_a_slab_atom_Å": 0.17, "wavenumbers_cm-1": "52 71 102 131 149 162 206 217 221 240 276 280 328 338 393 426 545 561 568 598 677 739 744 760 827 838 877 934 956 969 1015 1046 1051 1109 1133 1179 1184 1268 1278 1303 1366 1382 1439 1445 1544 2153 2469 2884 2906 2940 3000 3024 3052 3093", "poses_and_their_eV_above_it_on_the_structures_mesh": [["Ru to 5 Ru; H to 1 Ru; C to 1 Ru (×4); C to 2 Ru; O to 2 Ru", 0.0], ["Ru to 5 Ru; C to 1 Ru (×4); O to 2 Ru", 0.11], ["Ru to 5 Ru; C to 1 Ru; H to 1 Ru; O to 2 Ru", 0.49], ["Ru to 5 Ru; C to 1 Ru; H to 1 Ru; O to 2 Ru", 0.56]], "structure_Å": "Ru1 0.00 0.00 0.59; C2 -5.10 0.48 3.24; H3 -4.99 -0.13 4.15; H4 -5.38 1.50 3.54; H5 -5.94 0.08 2.65; C6 -3.81 0.51 2.44; H7 -2.98 0.93 3.04; H8 -3.84 1.39 1.67; C9 -3.35 -0.80 1.88; C10 -4.00 -2.06 2.11; H11 -4.94 -2.19 2.65; C12 -3.12 -3.14 1.74; H13 -3.21 -4.15 2.17; C14 -1.82 -2.57 1.35; H15 -0.89 -3.05 1.67; C16 -1.95 -1.07 1.43; H17 -1.19 -0.56 2.12; O18 1.79 0.19 1.49; Ru(s) -0.30 1.36 -1.49; Ru(s) 0.02 -1.45 -1.50; Ru(s) -2.34 -0.31 -0.64; Ru(s) 1.91 1.49 -0.09; Ru(s) 2.19 -1.10 -0.08; Ru(s) -4.65 0.86 0.04; Ru(s) -4.47 -1.89 0.00; Ru(s) -4.03 -4.61 0.03; Ru(s) -2.08 -2.99 -0.75"}, "notes_on_the_results": {"doubts": ["It has a ring that lies on the slab, and holds its Ru by only one carbon, so it's well on the way to splitting."]}, "run_times": ["a search for a fragment's poses with the learned potential PET-MAD (98 atoms): 1,183 s on 16 vCPUs (Intel Xeon).", "relaxations with a learned potential, and not DFT (98 atoms): 54 s on one shared H100.", "rev-vdW-DF2 relaxation of a slab, 6 runs (80 to 98 atoms): 45 to 655 s each on 16 vCPUs (AMD EPYC, Intel Xeon).", "rev-vdW-DF2 single point on a slab, with a search for lower electronic states, 3 runs (80 to 98 atoms): 48 to 635 s each on 16 vCPUs (AMD EPYC).", "r²SCAN+rVV10 single point on a slab, with a search for lower electronic states, 2 runs (80 to 98 atoms): 295 to 332 s each on 16 vCPUs (AMD EPYC).", "optB88-vdW single point on a slab, with a search for lower electronic states, 2 runs (80 to 98 atoms): 48 to 70 s each on 16 vCPUs (AMD EPYC).", "RPBE single point on a slab, with a search for lower electronic states, 2 runs (80 to 98 atoms): 59 to 76 s each on 16 vCPUs (AMD EPYC).", "rev-vdW-DF2 force constants of an adsorbate by finite differences in the DFT code, 3 runs (98 atoms): 1,015 to 2,520 s each on 16 vCPUs (AMD EPYC, Intel Xeon)."]}